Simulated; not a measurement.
{"formula": "Ba2TaO3N", "space_group": "Cmcm", "property": "orbital make-up of the electronic states", "method": {"name": "r²SCAN, with Löwdin's projections of the states", "program": "our DFT code", "known_error": "In our tests on 61 crystals, our DFT code and VASP agreed within 0.05 eV on a centre and 1 point on a share nine times in ten, but another choice of orbitals often changes a share by 10 to 60% of itself, and typically moves a centre by 0.1 eV, or by 0.3 for an early metal's d and 0.7 for a metal's p."}, "notes": ["Our DFT code projects the states on free atoms' orbitals, made orthogonal by Löwdin's method, and our own script averages over energy, so counts and shares are approximate.", "A shell's centre is the mean energy of the middle 80% of its filled states, over all its element's atoms, and its marks are the means around their 10% and 90% points. Its count includes its share of the bonds, so a formally empty shell has one too.", "What a shell has below the lowest energy that is counted, as in the 2s bands of N, O and F, is left out, so its count can be short.", "Energies are from the valence-band top, and states are counted down to −12 eV, or −17 for Ba 5p. A shell may have gaps between its marks, so its centre is a mean and needn't be a level. Weight in a distant band can pull a mark far out, and the centre too.", "The shares of the highest filled and the lowest empty state are means over any states that are degenerate with them. Those within 0.3 eV can differ, since a flatter band nearby can outweigh that state.", "The rest of the states lies in shells that aren't named, such as most elements' outer s, or in no orbital, as between the atoms. Most metals' empty p shells aren't projected on, so their neighbours' counts and shares take in part of that weight.", "The empty d shell of Ba is projected on for the shares, and not for the counts.", "The d shell of Ba is wide enough to take in part of the neighbours' states, so its weight in the filled states can be too high.", "These states are calculated without spin–orbit coupling, which would split Ba 5p and Ta 5d.", "The remaining notes are on the crystal's structure and ground state.", "The gap in r²SCAN is typically 20 to 30% too narrow, by our tests."], "values": {"filled_shells": {"Ba 5p": {"electrons_per_atom": 5.9, "centre_eV": -11.86, "lower_mark_eV": -12.3, "upper_mark_eV": -10.6}, "Ta 5d": {"electrons_per_atom": 2.5, "centre_eV": -3.82, "lower_mark_eV": -5.4, "upper_mark_eV": -2.2}, "O 2p": {"electrons_per_atom": 5.2, "centre_eV": -2.84, "lower_mark_eV": -4.6, "upper_mark_eV": -1.4}, "N 2p": {"electrons_per_atom": 4.3, "centre_eV": -2.22, "lower_mark_eV": -4.4, "upper_mark_eV": -0.8}}, "shares_within_0.3_eV_of_the_valence_band_top_percent": {"N 2p": 74, "O 2p": 15, "Ba 5d": 6, "Ta 5d": 3, "the rest": 2}, "shares_within_0.3_eV_of_the_conduction_band_bottom_percent": {"Ta 5d": 87, "Ba 5d": 7, "N 2p": 3, "O 2p": 2, "the rest": 1}, "shares_of_the_highest_filled_state_percent": {"N 2p": 79, "O 2p": 14, "Ba 5d": 5, "the rest": 2}, "shares_of_the_lowest_empty_state_percent": {"Ta 5d": 92, "Ba 5d": 7, "the rest": 1}}, "structure": {"cell": {"a": 13.396, "b": 5.854, "c": 5.817}, "sites": [["Ba", "8g", 0.1454, 0.2383, 0.25], ["Ta", "4c", 0, 0.7306, 0.25], ["O", "4a", 0, 0, 0], ["O", "8g", 0.1504, 0.7615, 0.25], ["N", "4b", 0, 0.5, 0]], "relaxed_in": "r²SCAN", "starting_structure": "a calculated one from the Open Quantum Materials Database"}, "ground_state": {"method": "r²SCAN", "program": "our DFT code", "energy_above_hull_meV_per_atom": 0, "magnetic_order": "none"}, "notes_on_the_results": {"notes": ["The highest energy at which Ba 5p holds most of the states is −11.13 eV, and the next band begins 5.30 eV above that."]}, "run_times": {"this_property": ["Our DFT code, r²SCAN single point with density of states, 2 runs (14 atoms, 5×5×5 k-mesh, 1,210-point k-mesh for the density of states): 24 to 28 s each on 16 vCPUs (AMD EPYC).", "Of these, the runs added for the analysis of the shells (methods run: r²SCAN) used 6.4 vCPU-minutes.", "Of these, the runs added for the analysis of the band edges (methods run: r²SCAN) used 7.5 vCPU-minutes.", "A calculation may also rest on runs that weren't added for it."]}}